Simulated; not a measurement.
{"conductor": "Mo (bcc)", "boundary": "Σ11 (113)[1-10] symmetric tilt boundary", "disorientation_deg": 50.5, "guest": "N", "series": ["The resistance that guests add to the Σ11 (113)[1-10] symmetric tilt boundary of Mo (bcc)", "The resistance that N adds to conductors' grain boundaries"], "method": "Landauer transmission at zero bias between two semi-infinite perfect crystals, from plane-wave PAW DFT in our DFT code, in r²SCAN, PBEsol and LAK (the meta-GGA of Lebeda, Aschebrock and Kümmel), all on one structure. The junction's potential comes from a slab of 105 atoms, with about 15 Å or more of each crystal, k-points that span 38 Å or more, a Gaussian smearing of 0.1 eV and no search for lower electronic states. Each crystal's potential comes from a bulk run of its own. The plane waves fade out smoothly around 510 eV in r²SCAN, 480 eV in PBEsol and 570 eV in LAK. The conductance per area, G, is averaged over the electrons' energies at 300 K, with the atoms at rest, and is summed over 750 inequivalent k-points in r²SCAN, which the program refined. With G₁ and G₂ the perfect crystals' ballistic conductances, the specific resistance is 1/G − (1/G₁ + 1/G₂)/2, a formula that takes the arriving electrons' directions to be randomised. 1 fΩ m² is 10⁻¹⁵ Ω m². Those sizes and methods are of the cell with 3.04 guests per nm². The clean boundary has the same cutoffs, in its own repeat.", "structure_found_by": "The clean boundary is flat, ordered and at 0 K. 5,109 trials on interatomic potentials, ranked by the learned potential PET-MAD, proposed its forms. r²SCAN relaxed the best in a periodic bicrystal, whose boundaries are about 14 Å apart, and this is the lowest that ended soundly, or the simplest that ties with it. It was then set between two perfect crystals at r²SCAN's lattice, which were held at the offset of that bicrystal's grains, and r²SCAN relaxed the 19 Å between them again, in a slab with about 7 Å or more of each. At 1.01 guests per nm², a learned potential proposed the guest's sites, r²SCAN relaxed 7 of them, and the lowest sound one was taken. Each denser cell starts from that site in a smaller repeat, with no new search, so it needn't be the lowest form at its coverage, and whether it would form wasn't calculated. Every cell was relaxed as a bicrystal with guests at one of its two boundaries, whose grains could part and slide, and then between perfect crystals as the clean one was. The guests are an ordered array, and not a random one. The dilute guest had no moment over 0.1 μB, so no cell has spin.", "tests": "On 15 ordered grain boundaries in 11 conductors, 25 Å of each crystal in the slab changed the resistance by at most 0.5%. Relaxing a region about 10 Å thicker around each of those boundaries changed its resistance by at most 2%. As a second code, SIESTA with TBtrans repeated 200 of our smaller ordered boundaries in PBEsol, on the same structures and by the same formula. Of those, 95 had a guest, and 183 were drawn at random. It gave no result on 2 more. Our DFT code's whole resistance differed from SIESTA's by a median 1.3%, and by at most 20%. In seven null tests, in which the guest was the host's own atom in a shaken supercell, the resistance came within 1.5% of the clean boundary's, and our margin for a real change is twice that. Without the refined run, what the guests add in the main method moved by a median 0.2% of the clean boundary's resistance, and by at most 3%, in 51 cells of 19 cases. A null test at copper's coherent twin was then 3.6% off, so without that run the margin is 7% at a boundary that reflects under a tenth.", "lab_check": "We found no usable measurement of what a known amount of an impurity adds to a boundary's resistance. On elemental metals' clean boundaries this method missed its lab check, as in earlier studies, since real polycrystals resisted up to several times as much.", "the_dilute_site": {"about": "In r²SCAN, PBEsol and RPBE, on r²SCAN's structures, scaled to each method's lattice, at a fixed length and at 0 K. A negative energy favours the boundary over the guest's lowest site in the bulk. In 20 tests, twice the area moved such an energy by about 0.04 eV on average (3 to 6% of the mean size), and by 0.2 eV at most. The lab check above isn't of these energies.", "sort": "an added atom", "distance_from_the_boundary's_plane_A": 0.18, "segregation_energy_eV": {"r²SCAN": -2.53, "PBEsol": -2.49, "RPBE": -2.27}}, "by_coverage": [{"guests_per_nm2": 1.01, "guests'_spacing_along_their_rows_and_between_those_A": [10.0, 9.9], "doubts": ["Some of these results are doubtful; see the notes after them."], "results": {"r²SCAN": {"specific_resistance_fOhm_m2": 0.827, "conductance_per_fOhm_m2": 0.6076, "perfect_crystal's_ballistic_conductance_per_fOhm_m2": 1.22, "percent_of_channels_reflected": 50.2, "program's_estimate_of_the_k_sum's_error_in_the_conductance_percent": 0.9}, "PBEsol": {"specific_resistance_fOhm_m2": 0.791, "conductance_per_fOhm_m2": 0.6312, "perfect_crystal's_ballistic_conductance_per_fOhm_m2": 1.26, "percent_of_channels_reflected": 49.9, "program's_estimate_of_the_k_sum's_error_in_the_conductance_percent": 0.8}, "LAK": {"specific_resistance_fOhm_m2": 0.871, "conductance_per_fOhm_m2": 0.5808, "perfect_crystal's_ballistic_conductance_per_fOhm_m2": 1.18, "percent_of_channels_reflected": 50.6, "program's_estimate_of_the_k_sum's_error_in_the_conductance_percent": 0.8}}, "clean_boundary's_specific_resistance_fOhm_m2": {"r²SCAN": 0.858, "PBEsol": 0.817, "LAK": 0.91}, "added_resistance_fOhm_m2": {"r²SCAN": -0.031, "PBEsol": -0.026, "LAK": -0.039}, "added_as_percent_of_the_clean": {"r²SCAN": -4, "PBEsol": -3, "LAK": -4}, "agreement": "All 3 methods with a value have it lower the resistance, by 3% to 4%.", "in_r²SCAN": {"guest's_neighbours_within_1.25_times_its_shortest_bonds_A": {"Mo": [2.12, 2.12, 2.19, 2.29, 2.3, 2.3, 2.31]}, "widening_over_the_clean_boundary_A": 0.02, "grains'_slide_from_the_start_A": 0.07, "largest_change_in_a_distance_under_3.5_A_from_the_start_A": 0.1, "guest's_Bader_charge_e": -1.52}, "notes_on_the_results": {"doubts": ["In r²SCAN and PBEsol and LAK this cell or the clean one lacks the second, refined self-consistent run, so their difference is less sure.", "In the transmission's longer slab r²SCAN leaves a force of 0.15 eV/Å on a relaxed atom."]}}, {"guests_per_nm2": 3.04, "guests'_spacing_along_their_rows_and_between_those_A": [4.5, 7.4], "doubts": ["Some of these results are doubtful; see the notes after them."], "results": {"r²SCAN": {"specific_resistance_fOhm_m2": 0.931, "conductance_per_fOhm_m2": 0.5711, "perfect_crystal's_ballistic_conductance_per_fOhm_m2": 1.22, "percent_of_channels_reflected": 53.2, "program's_estimate_of_the_k_sum's_error_in_the_conductance_percent": 0.8}, "PBEsol": {"specific_resistance_fOhm_m2": 0.884, "conductance_per_fOhm_m2": 0.5957, "perfect_crystal's_ballistic_conductance_per_fOhm_m2": 1.26, "percent_of_channels_reflected": 52.6, "program's_estimate_of_the_k_sum's_error_in_the_conductance_percent": 0.8}, "LAK": {"specific_resistance_fOhm_m2": 1.0, "conductance_per_fOhm_m2": 0.5403, "perfect_crystal's_ballistic_conductance_per_fOhm_m2": 1.18, "percent_of_channels_reflected": 54.1, "program's_estimate_of_the_k_sum's_error_in_the_conductance_percent": 0.8}}, "clean_boundary's_specific_resistance_fOhm_m2": {"r²SCAN": 0.858, "PBEsol": 0.817, "LAK": 0.91}, "added_resistance_fOhm_m2": {"r²SCAN": 0.074, "PBEsol": 0.067, "LAK": 0.09}, "added_as_percent_of_the_clean": {"r²SCAN": 9, "PBEsol": 8, "LAK": 10}, "agreement": "All 3 methods with a value have it raise the resistance, by 8% to 10%.", "in_r²SCAN": {"guest's_neighbours_within_1.25_times_its_shortest_bonds_A": {"Mo": [2.09, 2.16, 2.25, 2.26, 2.31, 2.32, 2.37]}, "widening_over_the_clean_boundary_A": 0.04, "grains'_slide_from_the_start_A": 0.11, "largest_change_in_a_distance_under_3.5_A_from_the_start_A": 0.26, "guest's_Bader_charge_e": -1.53}, "notes_on_the_results": {"doubts": ["In r²SCAN and PBEsol and LAK this cell or the clean one lacks the second, refined self-consistent run, so their difference is less sure.", "In the transmission's longer slab r²SCAN leaves a force of 0.17 eV/Å on a relaxed atom."]}}], "the_boundary": {"about": "In r²SCAN, for the clean boundary in the periodic bicrystal. A bond joins atoms within 3.8 Å. An atom is disturbed if its neighbours lie, as a root mean square, over a tenth of the shortest bond from their places in either grain.", "lattice_constants_A": [3.151, 3.151, 3.151], "energy_J_m2": 2.032, "excess_volume_A3_per_A2": 0.28, "repeat's_area_A2": 32.9, "the_boundary's_plane_is": "no mirror or glide plane", "disturbed_atoms_per_nm2": 27.3, "net_bonds_missing_per_nm2": 12.1, "shortest_distances_A": {"bicrystal": {"Mo–Mo": 2.47}, "bulk": {"Mo–Mo": 2.73}}}, "structure_at_3.04_guests_per_nm2": {"guest's_place_among_the_atoms_between_counted_from_0": 22, "repeat_in_the_plane_A": [[4.4559, 0.0, 0.0], [-2.2279, 7.3892, 0.0]], "lower_crystal": {"fills_the_heights_below_A": 3.88, "vectors_A": [[-4.4559, 0.0, 0.0], [-2.2279, -7.3892, 0.0], [0.0, -2.687, 0.475]], "atoms_A": [["Mo", 1.114, 3.748, 6.968]]}, "atoms_between_A": [["Mo", 1.114, 5.09, 4.105], ["Mo", 1.113, 2.401, 4.591], ["Mo", -1.114, 7.097, 5.061], ["Mo", -1.114, 4.412, 5.545], ["Mo", 3.341, 1.724, 6.006], ["Mo", 1.114, 6.423, 6.496], ["Mo", 1.114, 3.735, 6.961], ["Mo", 1.114, 1.049, 7.447], ["Mo", -1.114, 5.743, 7.922], ["Mo", 3.342, 3.07, 8.389], ["Mo", 3.343, 0.383, 8.852], ["Mo", 1.114, 5.057, 9.371], ["Mo", 1.114, 2.428, 9.803], ["Mo", -1.113, 7.076, 10.261], ["Mo", -1.113, 4.413, 10.851], ["Mo", 3.342, 1.772, 11.192], ["Mo", 1.114, 6.363, 11.631], ["Mo", 1.118, 3.776, 12.341], ["Mo", 1.115, 1.031, 12.471], ["Mo", -1.157, 5.57, 13.763], ["Mo", 3.348, 2.922, 13.778], ["Mo", 3.34, 0.285, 13.781], ["N", 1.207, 5.512, 13.777], ["Mo", 1.116, 1.045, 15.083], ["Mo", 1.119, 3.784, 15.22], ["Mo", 1.115, 6.371, 15.929], ["Mo", 3.343, 1.779, 16.367], ["Mo", -1.111, 4.421, 16.71], ["Mo", -1.112, 7.085, 17.298], ["Mo", 1.116, 2.437, 17.752], ["Mo", 1.115, 5.065, 18.19], ["Mo", 3.344, 0.394, 18.704], ["Mo", 3.343, 3.081, 19.17], ["Mo", -1.112, 5.753, 19.636], ["Mo", 1.115, 1.058, 20.115], ["Mo", 1.115, 3.743, 20.588], ["Mo", 1.115, 6.431, 21.067], ["Mo", 3.342, 1.732, 21.552], ["Mo", -1.113, 4.422, 22.014], ["Mo", -1.113, 7.106, 22.498], ["Mo", 1.115, 2.411, 22.974]], "upper_crystal": {"fills_the_heights_above_A": 23.203, "vectors_A": [[4.4559, 0.0, 0.0], [2.2279, 7.3892, 0.0], [0.0, 2.687, 0.475]], "atoms_A": [["Mo", 1.115, 3.754, 20.59]]}}, "run_times": ["r²SCAN relaxation between two leads, in our DFT code (70 atoms): 14 s on one H200.", "r²SCAN relaxation of a bicrystal and its third vector, in our DFT code, 2 runs (168 to 169 atoms): 392 to 894 s each on 32 vCPUs (AMD EPYC 9755, Intel Xeon).", "r²SCAN relaxation between two leads, in our DFT code (211 atoms): 33 s on one H100.", "r²SCAN transmission in our DFT code, 2 runs (105 to 313 atoms): 128 to 457 s each on one H100.", "PBEsol transmission in our DFT code, 2 runs (105 to 313 atoms): 105 to 380 s each on one H100.", "LAK transmission in our DFT code, 2 runs (105 to 313 atoms): 160 to 651 s each on one H100.", "r²SCAN transmission in our DFT code (104 atoms): 1,539 s on 32 vCPUs (Intel Xeon).", "PBEsol transmission in our DFT code (104 atoms): 806 s on 32 vCPUs (Intel Xeon).", "LAK transmission in our DFT code (104 atoms): 2,989 s on 32 vCPUs (Intel Xeon).", "r²SCAN relaxation of a bicrystal and its third vector, in our DFT code, 2 runs (56 to 57 atoms): 86 to 160 s each on 16 vCPUs (AMD EPYC, Intel Xeon).", "r²SCAN relaxation between two leads, in our DFT code (71 atoms): 245 s on 32 vCPUs (AMD EPYC)."]}